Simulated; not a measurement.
{"formula": "ErAgSn", "space_group": "P6_3mc", "property": "Seebeck coefficient against doping and temperature", "of": {"carriers": "electrons"}, "method": {"name": "Boltzmann equation at a constant relaxation time, on r²SCAN's bands with spin–orbit coupling", "program": "VASP 6.6.1 and BoltzTraP2 26.3.1", "known_error": "In our tests on six undoped semimetals at 300 K, it had the wrong sign in four, and missed the measured coefficients by 9 to 177 μV/K. In later tests with our DFT code on ScAs and WSi₂, whose bands overlap by over 1 eV, it had the right signs, and missed their small coefficients by up to 7 μV/K. Our only test on a doped crystal whose bands overlap by over 0.1 eV in r²SCAN was Cu₃SbSe₄, which is really a semiconductor, and there it missed measured coefficients by up to 340 μV/K."}, "notes": ["The bands are VASP's, with its own PAW files, since our DFT code can't give spin–orbit coupling with the PAW files that we made to hold 4f in the core. So their gap without the coupling can differ from the ground state's.", "Each mass is that of one parabolic band with as many electrons and the same conductivity or Seebeck coefficient. Those are of the electrons alone, and count the undoped crystal's own among them.", "The values without an axis are for grains of all orientations side by side.", "While one sign of carrier conducts, the coefficient depends on how the relaxation time changes with energy, and not on its length. The second set of values has scattering in proportion to the density of states, which in doped crystals missed measurements by more, nearly always falling short, and sometimes had the wrong sign. Among undoped semimetals it had the measured sign in CoSi, NbP, NbAs, TaAs and ScAs, but on r²SCAN's bands not in Fe₂VAl.", "Doping only moves the Fermi level in the static crystal's bands, which is crude at 10²¹ per cm³. Phonon drag and polarons are left out, and whether the crystal can be so doped or so heated isn't calculated.", "The remaining notes are on the crystal's structure and ground state.", "Er is calculated as trivalent, with its 4f electrons held in the core, so their moment and levels are left out. Its PAW file is pslibrary's, regenerated with an added f projector that was set by agreement with VASP.", "The ground state's values with spin–orbit coupling are our DFT code's without it, plus the changes that VASP finds in r²SCAN, since our DFT code can't add it with our PAW files that hold 4f electrons in the core."], "caution": "Some of these results are doubtful; see the notes after them.", "values": {"net_doping_per_cm3": [1e+18, 1e+19, 1e+20, 1e+21], "seebeck_coefficient_microvolt_per_K": {"300 K": [-14, -14, -13, -13], "600 K": [-25, -25, -26, -25], "900 K": [-31, -31, -33, -36]}, "seebeck_coefficient_with_scattering_by_density_of_states_microvolt_per_K": {"300 K": [5, 5, 5, 9], "600 K": [10, 10, 11, 16], "900 K": [11, 11, 13, 20]}, "seebeck_coefficient_by_axis_microvolt_per_K": {"a": {"300 K": [-13, -13, -13, -11], "600 K": [-25, -25, -25, -22], "900 K": [-31, -31, -32, -30]}, "c": {"300 K": [-15, -15, -16, -20], "600 K": [-27, -27, -29, -41], "900 K": [-31, -32, -36, -58]}}, "conductivity_over_relaxation_time_1e18_per_ohm_m_s": {"300 K": [81, 82, 84, 110], "600 K": [81, 81, 84, 110], "900 K": [82, 82, 84, 100]}, "conductivity_over_relaxation_time_by_axis_1e18_per_ohm_m_s": {"a": {"300 K": [100, 100, 110, 130], "600 K": [100, 100, 100, 130], "900 K": [100, 100, 100, 130]}, "c": {"300 K": [39, 39, 40, 56], "600 K": [40, 40, 41, 57], "900 K": [42, 42, 43, 58]}}, "undoped_seebeck_coefficient_microvolt_per_K": {"300 K": -14, "600 K": -25, "900 K": -31}, "undoped_seebeck_coefficient_with_scattering_by_density_of_states_microvolt_per_K": {"300 K": 5, "600 K": 10, "900 K": 11}, "undoped_seebeck_coefficient_by_axis_microvolt_per_K": {"a": {"300 K": -13, "600 K": -25, "900 K": -31}, "c": {"300 K": -15, "600 K": -27, "900 K": -31}}, "undoped_conductivity_over_relaxation_time_1e18_per_ohm_m_s": {"300 K": 81, "600 K": 81, "900 K": 82}, "undoped_conductivity_over_relaxation_time_by_axis_1e18_per_ohm_m_s": {"a": {"300 K": 100, "600 K": 100, "900 K": 100}, "c": {"300 K": 39, "600 K": 40, "900 K": 42}}, "undoped_carriers_of_each_sign_per_cm3": {"300 K": 4.4e+20, "600 K": 4.7e+20, "900 K": 5.2e+20}, "fermi_level_above_the_conduction_band_bottom_eV": {"300 K": [0.19, 0.19, 0.21, 0.35], "600 K": [0.18, 0.18, 0.2, 0.34], "900 K": [0.17, 0.17, 0.19, 0.32]}, "conductivity_mass_in_electron_masses": {"300 K": [0.39, 0.39, 0.4, 0.51], "600 K": [0.42, 0.42, 0.43, 0.53], "900 K": [0.46, 0.46, 0.47, 0.56]}, "seebeck_mass_in_electron_masses": {"300 K": [0.99, 0.99, 1.0, 1.1], "600 K": [1.0, 1.0, 1.0, 1.1], "900 K": [1.1, 1.1, 1.1, 1.1]}, "highest_power_factor_over_relaxation_time_1e10_W_per_m_K2_s": {"300 K": 1.7, "600 K": 6.8, "900 K": 13}, "doping_at_that_power_factor_per_cm3": {"300 K": 1e+21, "600 K": 1e+21, "900 K": 1e+21}, "seebeck_coefficient_at_that_power_factor_microvolt_per_K": {"300 K": -13, "600 K": -25, "900 K": -36}, "overlap_of_these_bands_eV": 0.92}, "structure": {"cell": {"a": 4.673, "c": 7.358}, "sites": [["Er", "2a", 0, 0, 0], ["Ag", "2b", "1/3", "2/3", 0.1802], ["Sn", "2b", "1/3", "2/3", 0.7794]], "relaxed_in": "r²SCAN", "starting_structure": "a calculated one from the Materials Project"}, "ground_state": {"method": "r²SCAN", "program": "our DFT code", "energy_above_hull_meV_per_atom": 0, "magnetic_order_without_4f_moments": "none"}, "notes_on_the_results": {"notes": ["The undoped crystal's own electrons and holes change the coefficient by 10 μV/K or more up to 10²¹ per cm³ at 300 K, up to 10²¹ at 600 K and up to 10²¹ at 900 K, and the second set's often at heavier doping and lower temperature too. Those values hang on the overlap, and on giving electrons and holes the same relaxation time. r²SCAN can close a real gap. In our DFT code and without spin–orbit coupling, HSE06 gives these bands no gap.", "The bands have an overlap of 0.92 eV, against an overlap of 0.92 eV without spin–orbit coupling. A narrow gap or an overlap can change much with the method, and these results with it. The 4f electrons of Er are held in the core. That leaves out their moments, which would scatter the carriers, and their levels, which may lie in the gap and trap them.", "Within 0.3 eV of their bottom, the conduction bands have minima at M (3 valleys). Valleys with a barrier of under 15 meV between them count as one.", "BoltzTraP2 interpolated the bands from 670 k-points that symmetry leaves distinct, and misses further points in and around the overlap by about 3 meV.", "If the real crystal has a gap, even HSE06 may leave it too narrow or closed, since the structure was relaxed without one, which can move the bonds that set it.", "The undoped values hang on the overlap, and the coefficient above all on the assumption that electrons and holes have the same relaxation time. At 300, 600 and 900 K the two sets disagree even in its sign, so the bands alone don't settle it.", "The highest power factor is sought among the dopings of 10¹⁷ to 10²¹ per cm³ that give the coefficient the carriers' own sign, and leave the Fermi level within 0.5 eV of the overlap. At 300, 600 and 900 K it is still rising at one of those limits. At 300, 600 and 900 K its coefficient is under 100 μV/K in size, so the carriers' own conduction of heat would leave a poor thermoelectric.", "The remaining notes are on the crystal's structure and ground state.", "Learned potentials relaxed some other structures of this formula and put them higher, and DFT didn't calculate them, so one may still be lower."]}, "run_times": {"this_property": ["VASP, r²SCAN single point, 2 runs (6 atoms): 1.8 min (48 k-points, light settings) and 3.5 min (486 k-points) on 4 vCPUs (AMD EPYC).", "VASP, r²SCAN single point with band energies (6 atoms, 486 k-points, bands at 88 k-points): 2.2 min on 16 vCPUs (AMD EPYC).", "VASP, r²SCAN+SOC single point with band energies, 4 runs (6 atoms, 486 k-points): from 22 min (bands at 30 k-points) to 57 min (bands at 246 k-points) on 16 vCPUs, summing to 2.8 h.", "BoltzTraP2, band interpolation and Boltzmann transport (6 atoms, 22 bands, 670 irreducible k-points): 37 s on 4 vCPUs (Intel Xeon).", "BoltzTraP2, band interpolation and search for valleys (6 atoms, 22 bands, 670 irreducible k-points): 23 s on 4 vCPUs (Intel Xeon).", "Together these used 46 vCPU-hours."]}}